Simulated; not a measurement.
{"formula": "ReI3", "space_group": "P2_1/m", "property": "point defect", "of": {"defect": "Se on I's site", "site": ["I", "2e", 0.4613, 0.25, 0.5634]}, "method": {"name": "HSE06 supercell at one k-point, with the atoms held where r²SCAN+rVV10 left them after a search in PBEsol, and corrected for its size", "program": "VASP 6.6.1, with our DFT code for the band gap and the permittivities, and pydefect 0.10.1 for the correction"}, "notes": ["Only the nearest neighbours are listed, so longer bonds may be left out."], "caution": "Some of these results are doubtful; see the notes after them.", "structure": {"cell": {"a": 8.826, "b": 11.366, "c": 9.31, "beta": 109.68}, "sites": [["Re", "2e", 0.1743, 0.25, 0.364], ["Re", "4f", 0.1697, 0.1411, 0.1385], ["I", "2e", 0.1546, 0.25, 0.8694], ["I", "2e", 0.4613, 0.25, 0.5634], ["I", "2e", 0.8909, 0.25, 0.3932], ["I", "4f", 0.1535, 0.5907, 0.9832], ["I", "4f", 0.1719, 0.0082, 0.3868], ["I", "4f", 0.4758, 0.0899, 0.1947]], "relaxed_in": "r²SCAN+rVV10", "starting_structure": "a calculated one from the Materials Project"}, "values": {"host_band_gap_eV": 1.33, "stable_charges": [0, -1], "transition_levels": [{"charges": "0/-1", "above_valence_band_eV": 0.9, "below_conduction_band_eV": 0.43}]}, "ground_state": {"method": "r²SCAN+rVV10", "program": "our DFT code", "energy_above_hull_meV_per_atom": 0, "magnetic_order": "none"}, "notes_on_the_results": {"notes": ["Charges from +1 to −1 were calculated, in a supercell of 48 atoms whose images lie 10.5 Å apart. There, at one mean-value k-point, away from Γ, VASP relaxed ten defect structures with PBEsol, and then, with r²SCAN+rVV10, the best at each charge that the defect held. A relaxation stops, often at its first step in the second functional, once it is predicted to gain under 4 meV more in the first or 8 meV in the second, and that gain is counted. One that runs out of steps may have up to 50 meV left. The size correction (after Kumagai and Oba) uses a static permittivity of 6.1 to 7.9 by axis. Of three sites it is on the one that is lowest at a charge of −1, by 0.01 and 0.20 eV in PBEsol. Its other charges were started only there, and on another site its levels may differ. Of the six sites that I has, only three were calculated.", "VASP then ran HSE06 on three of the defect's structures and on the perfect cell, with the atoms held. Those are the states that were stable in r²SCAN or might become so, and the hybrid hasn't tested any other charge. The valence-band top is the perfect cell's highest level, moved by r²SCAN's step from its k-point to the true top, and the gap of 1.3 eV is HSE06's by our DFT code. These values leave out spin–orbit coupling, which narrows the ground state's gap by 0.05 eV.", "As the Fermi level rises through the gap, the defect's charge goes from 0 to −1. (0/−1) lies 0.90 eV above the valence-band top and 0.43 eV below the conduction-band bottom. No positive state was found to be stable in the gap (though the crossing (+1/0) lies only 0.17 eV inside the valence band).", "Counting from the valence-band top, the study from r²SCAN+rVV10's energies, in the same gap, has (+1/0) at 0.20 eV; (0/−1) at 0.94 eV.", "At a charge of −1, it has 1 Re at 2.27 Å, where I had 1 Re at 2.59 Å, and lies 0.3 Å off the site. At a charge of 0, with one unpaired electron and 61% of the atoms' spin on one Re and one Se, it has 1 Re at 2.26 Å, where I had 1 Re at 2.59 Å, and lies 0.3 Å off the site.", "At a charge of +1, HSE06 leaves a force of 0.8 eV/Å, net of any in the perfect cell, on an atom of a localised state that misses being stable by 0.17 eV, so that state might gain up to some tenths of an eV by relaxing.", "The remaining notes are on the crystal's structure and ground state.", "At its size, the gap in r²SCAN+rVV10 is typically 20 to 40% too narrow, by our tests, and can be under half the real one."], "on_the_method": {"known_error": "Only two deep acceptors' levels were checked, which were 0.06 and 0.13 eV deeper than measured."}}, "run_times": {"this_property": ["Our DFT code, r²SCAN single point (24 atoms, 12 k-points): 35 s on 4 vCPUs (AMD EPYC).", "Our DFT code, r²SCAN single point (24 atoms, 48 k-points): 25 s on 16 vCPUs (AMD EPYC).", "Our DFT code, r²SCAN single point with band energies, 3 runs (24 atoms): from 20 s (24 k-points, bands at 4 k-points) to 80 s (36 k-points, bands at 71 k-points) on 16 vCPUs (AMD EPYC), summing to 2.1 min.", "Our DFT code, HSE06 single point with band energies (24 atoms, 8 k-points, bands at 3 k-points): 5.8 min on 32 vCPUs (AMD EPYC).", "Our DFT code, HSE06 single point (24 atoms, 8 k-points): 5.7 min on 32 vCPUs (AMD EPYC).", "Our DFT code, r²SCAN DFPT Γ-point phonons, permittivity and Born charges with their ground state (24 atoms, 36 k-points, further k-points of its own for the field's response): 5.8 min on 16 vCPUs (AMD EPYC).", "pydefect, finite-size charge corrections, 12 runs: 2 to 3 s each on 4 vCPUs (AMD EPYC), summing to 32 s.", "Its runs, timed or not, include those on the perfect crystal, and the semilocal search for the defect's structures."]}}